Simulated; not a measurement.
{"material": "amorphous SiO₂/largely crystalline HfO₂ with an oxide layer of 75% Sc and 25% Be", "family": "dipole layers between amorphous silica and largely crystalline hafnia", "design": {"dopant": "Be", "codopant": "Sc", "share": 75}, "added_cations_1e14_per_cm2": {"Be": 1.81, "Sc": 5.44}, "method": "Learned potentials made this structure. NEP89 quenched the two films, and PET-MAD relaxed them, and then, with every mass set to 25 u, melted the middle of the stack at 5000 K, held it at 3200 K for 4.5 ps, cooled it to 1400 K in 9 ps and then to 100 K, and relaxed it. r²SCAN at 500 eV (PAW, Γ point, dipole correction) then relaxed it for up to 12 steps, towards 0.12 eV/Å. Atoms tagged 0 stayed where the potentials put them, and those tagged 2 moved as one body. The undoped stacks' and crystalline oxides' values were calculated beforehand in the DFT code, with the same PAW files. A threshold shift is the vacuum step of a blank, which is the same stack with a layer of HfO₂, less this stack's.", "check_against_measurements": "This method missed its check: for six elements, differences between mean shifts were 0.32 V off, where 0.25 was allowed and predicting no change gives 0.44. That supports a large change's direction, and not its size. The other quantities are unchecked. No measured shift was compared for Be. Measured with Sc alone, in other stacks: −0.05 V for a whole film of its oxide, with fixed charge taken out (Adachi et al., ECS Transactions 11(4), 157, 2007).", "limits": "There is no silicon channel, gate metal or fixed charge, and the layer was put at the interface by hand. The potentials have no explicit long-range electrostatics. PET-MAD's energies favour large dipoles more than r²SCAN's do, so it probably exaggerates differences between layers. The slab's free faces can set its gap. The melt's height is fixed by an assumed volume for each oxide, which the added thickness mostly repeats.", "note": "This is one small glass. Its step scatters from glass to glass by 0.6 to 1.2 V, depending on the layer, so only the mean of many is a prediction. A state's shares are as the DFT code divides it among the atoms, and another division would give other shares.", "zero_of_the_shifts": "The blank only adds HfO₂ to HfO₂, which should shift nothing, yet its vacuum step lies 0.26 ± 0.05 V from that of the stack with no layer, for an unknown cause. So the zero of these shifts is unsure by about that much, and those from the blank were mostly more negative than the measured ones. This layer's mean shift is negative from the blank and positive from the stack with no layer, so the calculation doesn't show which way it moves a threshold.", "threshold_shift_of_all_cells_V": {"mean": -0.103, "standard_error": 0.061, "cells": 128, "mean_from_the_stack_with_no_layer": 0.162}, "r2SCAN": {"vacuum_step_hafnia_less_silica_eV": -0.902, "slab_gap_eV": 4.444, "highest_filled_state_shares": {"O": 0.95, "Si": 0.0, "Hf": 0.05, "Sc": 0.0, "Be": 0.0}, "lowest_empty_state_shares": {"O": 0.38, "Si": 0.01, "Hf": 0.43, "Sc": 0.18, "Be": 0.0}, "threshold_shift_V": -0.959, "largest_force_left_eV_per_angstrom": 0.112, "dopants": {"Be": {"effective_coordination_number": 3.22, "oxygen_bond_angstrom": 1.589, "share_of_its_oxygens_on_Si": 0.86, "share_of_its_oxygens_on_Hf": 0.0}, "Sc": {"effective_coordination_number": 4.54, "oxygen_bond_angstrom": 2.075, "share_of_its_oxygens_on_Si": 0.62, "share_of_its_oxygens_on_Hf": 0.33}}, "Si_O_Si_bridges": 41, "oxygens_on_one_Si": 14, "O_O_bonds": 0}, "structure_from_the_learned_potentials": {"cell_angstrom": [10.5, 10.5, 28.0], "elements": "O O O O Si O Si O O O O O Si O O Si Si Si O Si Si O O O Si O Si O O Si O O O Si O O O O O Si Si O O Si O O O O O Si Si O O O O O O Si Si O Si O O O Si Si O O Si O O Si O Hf Hf O O O O O O O O O O O O Hf O O Hf Hf O O O Hf Hf O O Hf O Hf Hf O Hf Hf Hf Hf O O Hf O Hf O O O O O O O O O O Hf O O O O Hf Hf Hf Hf O O O O Hf O Hf O O Hf O O O Sc O O O Sc O Sc Sc O Sc Be Sc O O Be O O O", "tags": "0100111100100001010001101111000100100000111011001000101111110001101011012121122222111221122212221112111211211122221211112111212221121222222121111111111111111111111", "positions_angstrom": [[7.958, 3.794, 7.442], [6.045, 8.36, 9.766], [5.118, 6.359, 5.142], [9.864, 5.05, 5.892], [2.903, 9.677, 9.373], [0.762, 2.805, 9.547], [3.202, 3.712, 10.978], [5.911, 0.325, 12.08], [9.252, 0.925, 7.594], [0.346, 1.408, 5.461], [1.966, 4.049, 11.95], [6.62, 9.999, 7.456], [1.799, 3.466, 8.405], [5.679, 4.941, 7.231], [5.818, 0.955, 5.283], [0.35, 7.506, 11.978], [1.825, 1.175, 6.138], [3.218, 8.409, 12.244], [1.164, 7.209, 6.349], [4.845, 2.131, 5.834], [5.746, 4.946, 5.598], [6.363, 3.929, 9.505], [6.906, 3.75, 12.06], [1.703, 10.051, 6.144], [0.786, 1.345, 10.256], [3.05, 5.271, 14.624], [7.046, 7.562, 10.721], [6.316, 6.218, 11.375], [5.318, 7.782, 7.472], [0.31, 5.913, 6.923], [3.46, 8.271, 5.797], [4.508, 4.635, 11.289], [8.858, 8.914, 8.623], [5.643, 9.071, 8.405], [3.146, 8.783, 10.675], [2.117, 8.838, 8.223], [7.311, 4.863, 5.134], [4.976, 3.59, 5.082], [1.847, 2.175, 7.426], [2.095, 8.552, 6.624], [9.456, 7.501, 9.212], [1.978, 7.336, 12.464], [7.565, 0.277, 9.914], [9.296, 1.217, 5.964], [0.044, 8.959, 12.597], [3.075, 3.834, 9.327], [4.357, 10.012, 8.723], [9.771, 6.56, 7.949], [8.195, 6.785, 9.924], [6.4, 3.652, 7.915], [5.002, 7.804, 5.872], [8.697, 2.614, 5.388], [0.129, 7.553, 10.341], [8.28, 0.032, 5.415], [10.088, 0.361, 9.904], [8.606, 0.502, 12.329], [3.439, 2.162, 11.453], [8.858, 0.024, 8.927], [7.346, 10.374, 11.531], [4.575, 7.72, 12.655], [6.719, 10.214, 5.819], [3.318, 1.574, 5.56], [5.481, 2.404, 7.344], [0.61, 1.598, 11.923], [9.816, 1.264, 13.052], [8.514, 4.124, 5.946], [2.111, 0.514, 9.814], [6.064, 8.851, 5.194], [6.102, 4.541, 10.965], [7.558, 8.716, 11.716], [1.253, 4.799, 7.656], [4.49, 5.786, 15.18], [6.27, 2.443, 21.094], [8.794, 9.395, 18.77], [7.734, 2.441, 22.487], [10.159, 9.536, 17.267], [10.162, 4.126, 19.227], [1.016, 5.944, 21.097], [1.017, 9.448, 21.094], [1.019, 2.447, 21.104], [8.992, 9.457, 20.896], [3.781, 7.697, 22.853], [7.642, 0.624, 19.184], [2.37, 0.774, 18.985], [2.132, 5.925, 17.251], [6.587, 4.189, 22.916], [3.744, 9.458, 20.898], [0.929, 0.696, 17.581], [7.503, 2.149, 17.199], [3.779, 4.195, 22.864], [5.157, 7.692, 21.387], [7.739, 5.94, 22.486], [6.98, 5.946, 17.416], [1.342, 7.696, 22.906], [8.995, 2.444, 20.905], [5.151, 0.694, 21.386], [6.394, 3.933, 17.318], [7.357, 9.449, 17.193], [2.234, 2.518, 17.034], [10.401, 0.697, 21.389], [4.884, 0.728, 19.308], [6.119, 7.812, 17.513], [3.441, 9.484, 18.738], [6.592, 7.692, 22.912], [3.434, 5.929, 18.818], [6.208, 0.611, 17.749], [7.739, 9.445, 22.483], [3.566, 2.497, 18.748], [10.206, 0.726, 19.226], [2.111, 9.57, 17.112], [2.489, 5.944, 22.483], [6.266, 9.443, 21.098], [2.488, 2.445, 22.491], [9.027, 4.196, 22.86], [2.357, 4.17, 19.044], [1.335, 0.694, 22.915], [4.942, 2.24, 17.252], [5.554, 5.62, 13.912], [2.362, 7.743, 18.928], [7.676, 4.075, 18.934], [9.026, 0.693, 22.861], [10.157, 7.765, 19.217], [4.894, 4.291, 19.023], [8.623, 5.957, 18.794], [6.584, 0.694, 22.912], [4.874, 9.553, 17.361], [3.777, 0.697, 22.86], [1.338, 4.198, 22.918], [10.404, 7.697, 21.384], [8.805, 2.367, 18.822], [0.897, 7.738, 17.405], [10.403, 4.193, 21.392], [7.617, 7.734, 19.026], [8.994, 5.946, 20.9], [9.031, 7.698, 22.853], [3.746, 5.942, 20.9], [2.488, 9.448, 22.481], [3.744, 2.449, 20.906], [5.151, 4.19, 21.391], [10.046, 5.999, 17.392], [6.268, 5.94, 21.101], [0.875, 4.314, 17.551], [4.885, 7.555, 19.126], [10.151, 2.411, 17.209], [4.753, 7.058, 16.127], [1.072, 9.391, 14.16], [5.061, 2.31, 14.257], [10.268, 6.271, 12.813], [7.567, 4.048, 15.54], [9.342, 3.171, 15.412], [0.447, 4.357, 15.471], [6.448, 3.693, 13.941], [4.218, 1.035, 12.893], [4.842, 4.467, 16.082], [3.403, 3.029, 15.295], [1.918, 2.58, 12.548], [1.109, 5.886, 14.243], [0.959, 7.663, 15.309], [9.205, 2.661, 13.576], [5.319, 6.46, 12.644], [2.945, 9.742, 13.174], [2.48, 2.083, 13.899], [10.493, 0.554, 14.353]]}, "structure_after_r2SCAN": {"cell_angstrom": [10.5, 10.5, 28.0], "elements": "O O O O Si O Si O O O O O Si O O Si Si Si O Si Si O O O Si O Si O O Si O O O Si O O O O O Si Si O O Si O O O O O Si Si O O O O O O Si Si O Si O O O Si Si O O Si O O Si O Hf Hf O O O O O O O O O O O O Hf O O Hf Hf O O O Hf Hf O O Hf O Hf Hf O Hf Hf Hf Hf O O Hf O Hf O O O O O O O O O O Hf O O O O Hf Hf Hf Hf O O O O Hf O Hf O O Hf O O O Sc O O O Sc O Sc Sc O Sc Be Sc O O Be O O O", "tags": "0100111100100001010001101111000100100000111011001000101111110001101011012121122222111221122212221112111211211122221211112111212221121222222121111111111111111111111", "positions_angstrom": [[7.958, 3.794, 7.442], [6.082, 8.398, 9.762], [5.118, 6.359, 5.142], [9.864, 5.05, 5.892], [2.926, 9.649, 9.379], [0.776, 2.798, 9.546], [3.247, 3.7, 11.01], [5.998, 0.258, 12.031], [9.252, 0.925, 7.594], [0.346, 1.408, 5.461], [2.095, 4.039, 12.115], [6.62, 9.999, 7.456], [1.799, 3.466, 8.405], [5.679, 4.941, 7.231], [5.818, 0.955, 5.283], [0.435, 7.473, 11.975], [1.825, 1.175, 6.138], [3.294, 8.357, 12.239], [1.164, 7.209, 6.349], [4.845, 2.131, 5.834], [5.746, 4.946, 5.598], [6.29, 3.916, 9.475], [7.246, 3.913, 11.819], [1.703, 10.051, 6.144], [0.826, 1.329, 10.229], [3.55, 5.225, 14.454], [7.068, 7.548, 10.673], [6.26, 6.252, 11.29], [5.318, 7.782, 7.472], [0.31, 5.913, 6.923], [3.46, 8.271, 5.797], [4.608, 4.492, 11.376], [8.858, 8.914, 8.623], [5.643, 9.071, 8.405], [3.267, 8.786, 10.674], [2.117, 8.838, 8.223], [7.311, 4.863, 5.134], [4.976, 3.59, 5.082], [1.847, 2.175, 7.426], [2.095, 8.552, 6.624], [9.465, 7.504, 9.21], [2.091, 7.227, 12.254], [7.604, 0.279, 9.898], [9.296, 1.217, 5.964], [0.169, 8.886, 12.705], [3.042, 3.888, 9.374], [4.357, 10.012, 8.723], [9.771, 6.56, 7.949], [8.2, 6.753, 9.88], [6.4, 3.652, 7.915], [5.002, 7.804, 5.872], [8.697, 2.614, 5.388], [0.112, 7.607, 10.353], [8.28, 0.032, 5.415], [10.127, 0.349, 9.882], [8.703, 0.382, 12.278], [3.38, 2.115, 11.399], [8.888, 0.02, 8.916], [7.421, 10.309, 11.486], [4.632, 7.671, 12.733], [6.719, 10.214, 5.819], [3.318, 1.574, 5.56], [5.481, 2.404, 7.344], [0.676, 1.585, 11.89], [9.851, 1.262, 12.942], [8.514, 4.124, 5.946], [2.132, 0.486, 9.79], [6.064, 8.851, 5.194], [6.158, 4.578, 10.919], [7.628, 8.66, 11.685], [1.253, 4.799, 7.656], [4.956, 5.706, 15.15], [7.052, 2.375, 20.747], [9.597, 9.351, 18.38], [8.517, 2.373, 22.14], [10.91, 9.536, 16.769], [10.903, 4.054, 18.914], [1.799, 5.876, 20.75], [1.8, 9.38, 20.747], [1.802, 2.379, 20.757], [9.775, 9.389, 20.549], [4.563, 7.629, 22.506], [8.42, 0.558, 18.832], [3.171, 0.714, 18.678], [2.76, 5.86, 16.933], [7.37, 4.121, 22.569], [4.526, 9.39, 20.55], [1.743, 0.662, 17.291], [8.327, 2.072, 16.8], [4.562, 4.127, 22.517], [5.939, 7.624, 21.04], [8.522, 5.872, 22.139], [7.642, 5.891, 17.15], [2.125, 7.628, 22.559], [9.778, 2.376, 20.558], [5.933, 0.626, 21.039], [7.071, 3.864, 17.039], [8.143, 9.371, 16.85], [2.963, 2.437, 16.748], [11.184, 0.629, 21.042], [5.678, 0.615, 18.968], [6.887, 7.768, 17.255], [4.233, 9.406, 18.409], [7.375, 7.624, 22.565], [4.248, 5.884, 18.361], [6.985, 0.533, 17.409], [8.522, 9.377, 22.136], [4.344, 2.46, 18.431], [10.981, 0.603, 18.886], [2.853, 9.483, 16.833], [3.272, 5.876, 22.136], [7.049, 9.375, 20.75], [3.27, 2.377, 22.144], [9.809, 4.128, 22.513], [3.142, 4.134, 18.653], [2.118, 0.626, 22.568], [5.771, 2.158, 16.992], [6.032, 5.667, 13.9], [3.173, 7.643, 18.585], [8.423, 3.978, 18.579], [9.809, 0.625, 22.514], [10.944, 7.759, 18.836], [5.68, 4.196, 18.78], [9.319, 5.876, 18.481], [7.366, 0.626, 22.565], [5.645, 9.497, 16.991], [4.56, 0.629, 22.513], [2.121, 4.13, 22.571], [11.187, 7.628, 21.037], [9.562, 2.282, 18.507], [1.653, 7.638, 17.099], [11.186, 4.125, 21.045], [8.394, 7.698, 18.703], [9.776, 5.878, 20.553], [9.814, 7.63, 22.506], [4.529, 5.873, 20.553], [3.271, 9.38, 22.134], [4.527, 2.381, 20.558], [5.934, 4.122, 21.044], [10.711, 5.905, 17.088], [7.05, 5.872, 20.754], [1.549, 4.242, 17.241], [5.678, 7.569, 18.856], [10.912, 2.328, 16.96], [5.172, 6.872, 16.27], [1.139, 9.4, 14.286], [5.373, 2.417, 13.906], [10.421, 6.179, 12.754], [8.118, 4.041, 15.3], [9.814, 2.902, 15.25], [0.982, 4.143, 15.165], [7.079, 3.542, 13.683], [4.327, 0.989, 12.821], [5.258, 4.385, 16.065], [3.784, 3.133, 14.957], [2.084, 2.45, 12.537], [1.508, 5.68, 13.888], [1.47, 7.539, 15.039], [9.106, 2.635, 13.383], [5.526, 6.502, 12.715], [2.968, 9.674, 13.157], [2.726, 1.911, 13.845], [10.537, 0.766, 14.324]]}, "run_times": ["melt and quench of 2 cells with the learned potential PET-MAD, 64 runs (163 atoms): 2,626 to 5,977 s each on 4 vCPUs (AMD EPYC, Intel Xeon).", "r²SCAN relaxation, 128 runs (163 atoms): 97 to 1,027 s each on 16 vCPUs (AMD EPYC, Intel Xeon).", "HSE06 single point, 4 runs (163 atoms): 608 to 987 s each on 16 vCPUs (AMD EPYC, Intel Xeon)."]}